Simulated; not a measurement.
{"material": "amorphous SiO₂/largely crystalline HfO₂ with an oxide layer of 50% Tm and 50% Y", "family": "dipole layers between amorphous silica and largely crystalline hafnia", "design": {"dopant": "Y", "codopant": "Tm", "share": 50}, "added_cations_1e14_per_cm2": {"Tm": 3.63, "Y": 3.63}, "method": "Learned potentials made this structure. NEP89 quenched the two films, and PET-MAD relaxed them, and then, with every mass set to 25 u, melted the middle of the stack at 5000 K, held it at 3200 K for 4.5 ps, cooled it to 1400 K in 9 ps and then to 100 K, and relaxed it. r²SCAN in our DFT code at 500 eV (PAW, Γ point, dipole correction) then relaxed it for up to 12 steps, towards 0.12 eV/Å. Atoms tagged 0 stayed where the potentials put them, and those tagged 2 moved as one body. The undoped stacks' and crystalline oxides' values were calculated beforehand in our DFT code, with the same PAW files. A threshold shift is the vacuum step of a blank, which is the same stack with a layer of HfO₂, less this stack's. The learned potential is poor for open 4f shells, so it melted Lu in place of Tm, and only the DFT relaxation tells the two apart. There Tm is trivalent, with its 4f electrons held in the core, so their levels are left out of the gap.", "check_against_measurements": "This method missed its check: for six elements, differences between mean shifts were 0.32 V off, where 0.25 was allowed and predicting no change gives 0.44. That supports a large change's direction, and not its size. The other quantities are unchecked. No measured shift was compared for Tm. Measured with Y alone, in other stacks: −0.14 V for 0.1 nm of its oxide, and −0.22 V for 0.7 nm (Zheng et al., IEEE Transactions on Electron Devices, 2022).", "limits": "There is no silicon channel, gate metal or fixed charge, and the layer was put at the interface by hand. The potentials have no explicit long-range electrostatics. PET-MAD's energies favour large dipoles more than r²SCAN's do, so it probably exaggerates differences between layers. The slab's free faces can set its gap. The melt's height is fixed by an assumed volume for each oxide, which the added thickness mostly repeats.", "note": "This is one small glass. Its step scatters from glass to glass by 0.6 to 1.2 V, depending on the layer, so only the mean of many is a prediction. A state's shares are as our DFT code divides it among the atoms, and another division would give other shares.", "caution": "Some of these results are doubtful; see the notes after them.", "zero_of_the_shifts": "The blank only adds HfO₂ to HfO₂, which should shift nothing, yet its vacuum step lies 0.26 ± 0.05 V from that of the stack with no layer, for an unknown cause. So the zero of these shifts is unsure by about that much, and those from the blank were mostly more negative than the measured ones.", "threshold_shift_of_all_cells_V": {"mean": -0.305, "standard_error": 0.077, "cells": 127, "mean_from_the_stack_with_no_layer": -0.043}, "r2SCAN": {"vacuum_step_hafnia_less_silica_eV": 0.811, "slab_gap_eV": 3.38, "highest_filled_state_shares": {"O": 0.96, "Si": 0.0, "Hf": 0.04, "Y": 0.0, "Tm": 0.0}, "lowest_empty_state_shares": {"O": 0.68, "Si": 0.26, "Hf": 0.0, "Y": 0.06, "Tm": 0.0}, "threshold_shift_V": -2.641, "largest_force_left_eV_per_angstrom": 0.085, "dopants": {"Tm": {"effective_coordination_number": 5.74, "oxygen_bond_angstrom": 2.217, "share_of_its_oxygens_on_Si": 0.21, "share_of_its_oxygens_on_Hf": 0.74}, "Y": {"effective_coordination_number": 4.78, "oxygen_bond_angstrom": 2.238, "share_of_its_oxygens_on_Si": 0.45, "share_of_its_oxygens_on_Hf": 0.5}}, "Si_O_Si_bridges": 43, "oxygens_on_one_Si": 10, "O_O_bonds": 0}, "structure_from_the_learned_potentials": {"cell_angstrom": [10.5, 10.5, 29.0], "elements": "O O Si O O Si O O O O Si Si O Si O O Si Si Si O Si O O O Si Si O O O O Si Si O O O O Si O O O O O Si O Si Si O Si O O O O Si O O O O O O O O Si O Si Si Si O O Si O O O O O Hf O O O O O O Hf Hf Hf Hf O Hf Hf O O O O O O O Hf O Hf O O O O O O Hf O Hf Hf O O Hf O Hf O O O O O Hf Hf Hf O O Hf O O O Hf O O O Hf Hf O O Hf O O O O Hf Hf O O O O O O Y Tm Y Tm Tm O O O O O O O O Y Y Tm", "tags": "10011100110111100111001010010100011010000001010000110001011001111111010121122121211112211111222221211221122211222122111111112222111221221211222211111111111111111111", "positions_angstrom": [[9.914, 5.048, 10.886], [4.109, 6.675, 7.291], [1.584, 4.051, 7.814], [7.716, 2.335, 15.686], [4.043, 6.388, 12.795], [1.013, 5.296, 10.552], [2.352, 7.379, 5.538], [8.678, 5.124, 7.431], [5.192, 2.759, 9.349], [8.88, 3.168, 9.466], [1.629, 8.667, 6.258], [7.274, 8.109, 12.704], [10.451, 9.048, 9.986], [1.316, 8.345, 9.478], [7.983, 0.897, 13.439], [1.655, 8.47, 7.884], [7.398, 9.168, 8.347], [3.3, 10.451, 10.801], [9.344, 1.41, 12.731], [4.001, 3.677, 12.976], [3.836, 0.393, 6.116], [2.869, 3.189, 7.346], [0.955, 6.144, 16.326], [0.127, 3.354, 7.65], [3.606, 4.978, 12.11], [7.943, 5.652, 6.067], [7.91, 9.407, 5.247], [8.69, 8.706, 12.116], [6.96, 10.434, 7.427], [2.632, 9.051, 10.191], [5.672, 6.67, 7.711], [6.789, 10.482, 5.806], [5.194, 10.15, 5.566], [2.876, 1.359, 10.06], [3.439, 10.1, 12.332], [5.534, 3.272, 6.472], [9.158, 9.582, 10.831], [0.074, 8.82, 5.77], [6.182, 8.06, 8.406], [6.534, 6.389, 6.379], [7.602, 4.289, 5.195], [2.514, 9.981, 5.864], [3.943, 3.288, 6.116], [4.834, 0.042, 10.088], [9.007, 8.393, 5.973], [7.076, 1.226, 14.742], [3.984, 0.674, 7.721], [2.973, 6.073, 6.285], [8.116, 2.613, 7.098], [3.692, 1.853, 5.362], [1.992, 5.033, 11.833], [1.63, 4.326, 9.411], [9.042, 3.619, 7.946], [3.614, 4.779, 5.462], [7.008, 1.477, 5.162], [4.455, 4.924, 10.706], [8.846, 6.849, 5.42], [1.26, 6.821, 10.016], [7.459, 7.513, 14.216], [8.65, 8.45, 7.571], [5.913, 5.393, 8.679], [4.319, 1.362, 9.178], [9.057, 2.948, 12.173], [8.713, 3.884, 10.9], [4.815, 3.195, 14.333], [5.708, 4.281, 9.883], [5.956, 9.12, 12.795], [7.08, 4.224, 10.796], [7.038, 2.917, 5.932], [7.878, 9.607, 9.806], [1.665, 5.462, 7.036], [6.61, 10.319, 15.41], [0.39, 6.069, 23.832], [1.416, 2.492, 19.857], [2.462, 4.318, 19.758], [8.03, 7.81, 21.823], [5.31, 0.815, 22.018], [1.106, 4.336, 18.205], [8.074, 2.558, 23.778], [1.356, 9.566, 19.98], [0.384, 2.569, 23.837], [5.236, 9.681, 18.643], [2.567, 7.835, 19.719], [0.077, 6.146, 18.191], [5.039, 5.929, 18.016], [0.383, 9.571, 23.838], [6.782, 4.309, 23.405], [7.78, 7.837, 19.653], [1.15, 0.602, 17.935], [6.602, 9.597, 20.131], [2.341, 10.015, 15.379], [6.595, 6.136, 19.47], [8.03, 4.307, 21.82], [8.074, 9.555, 23.784], [5.309, 4.314, 22.015], [1.532, 7.82, 23.409], [0.06, 0.817, 22.021], [2.437, 0.773, 19.675], [2.78, 7.826, 21.822], [3.903, 6.043, 20.029], [0.052, 1.166, 13.758], [8.03, 0.806, 21.825], [5.309, 7.818, 22.017], [1.363, 6.154, 19.824], [5.12, 2.489, 18.617], [0.057, 7.819, 22.022], [4.194, 2.565, 22.304], [6.78, 7.81, 23.408], [0.703, 2.533, 16.202], [1.266, 7.998, 18.058], [1.53, 0.819, 23.412], [8.079, 6.054, 23.778], [9.445, 2.564, 22.306], [8.98, 4.526, 17.91], [5.633, 2.563, 23.832], [2.826, 9.571, 23.782], [6.599, 2.663, 19.995], [3.908, 2.577, 20.21], [7.813, 4.395, 19.657], [10.37, 9.586, 18.454], [0.719, 0.612, 15.608], [3.807, 5.933, 16.239], [3.754, 4.157, 18.157], [7.76, 0.889, 19.753], [2.781, 4.317, 21.819], [2.831, 6.07, 23.773], [2.828, 2.572, 23.781], [9.447, 6.063, 22.306], [9.15, 7.767, 18.048], [4.365, 8.282, 15.152], [3.9, 9.532, 20.192], [9.443, 9.566, 22.31], [6.779, 0.81, 23.409], [6.506, 6.288, 16.535], [5.637, 6.063, 23.829], [4.198, 6.066, 22.3], [9.101, 2.675, 20.119], [0.059, 4.314, 22.021], [9.115, 6.06, 20.12], [6.341, 0.87, 18.242], [1.535, 4.317, 23.407], [4.193, 9.567, 22.308], [5.632, 9.562, 23.836], [2.78, 0.824, 21.826], [3.951, 7.912, 18.107], [6.667, 8.47, 17.93], [9.155, 9.471, 20.145], [5.912, 4.338, 14.667], [2.2, 4.221, 16.298], [2.574, 7.81, 16.271], [7.898, 8.607, 16.153], [10.404, 2.503, 18.282], [5.358, 6.502, 14.731], [6.281, 4.074, 17.92], [6.672, 7.05, 11.632], [3.732, 2.865, 15.451], [9.542, 0.552, 11.35], [9.922, 9.706, 16.26], [9.084, 0.736, 18.298], [3.878, 0.801, 18.24], [5.611, 1.761, 14.066], [4.802, 7.972, 11.393], [4.396, 10.193, 14.339], [7.51, 4.336, 16.252]]}, "structure_after_r2SCAN": {"cell_angstrom": [10.5, 10.5, 29.0], "elements": "O O Si O O Si O O O O Si Si O Si O O Si Si Si O Si O O O Si Si O O O O Si Si O O O O Si O O O O O Si O Si Si O Si O O O O Si O O O O O O O O Si O Si Si Si O O Si O O O O O Hf O O O O O O Hf Hf Hf Hf O Hf Hf O O O O O O O Hf O Hf O O O O O O Hf O Hf Hf O O Hf O Hf O O O O O Hf Hf Hf O O Hf O O O Hf O O O Hf Hf O O Hf O O O O Hf Hf O O O O O O Y Tm Y Tm Tm O O O O O O O O Y Y Tm", "tags": "10011100110111100111001010010100011010000001010000110001011001111111010121122121211112211111222221211221122211222122111111112222111221221211222211111111111111111111", "positions_angstrom": [[9.872, 5.213, 10.757], [4.109, 6.675, 7.291], [1.584, 4.051, 7.814], [7.656, 2.799, 15.473], [4.063, 6.689, 12.47], [0.979, 5.435, 10.492], [2.352, 7.379, 5.538], [8.678, 5.124, 7.431], [5.269, 2.765, 9.284], [8.849, 3.227, 9.466], [1.629, 8.667, 6.258], [7.37, 8.359, 12.571], [10.444, 9.268, 9.863], [1.286, 8.476, 9.465], [7.995, 1.163, 13.364], [1.655, 8.47, 7.884], [7.398, 9.168, 8.347], [3.207, 10.622, 10.765], [9.353, 1.629, 12.627], [3.723, 4.117, 13.283], [3.836, 0.393, 6.116], [2.869, 3.189, 7.346], [0.936, 6.604, 16.053], [0.127, 3.354, 7.65], [3.552, 5.204, 12.081], [7.943, 5.652, 6.067], [7.91, 9.407, 5.247], [8.826, 8.898, 12.038], [6.96, 10.434, 7.427], [2.57, 9.213, 10.175], [5.672, 6.67, 7.711], [6.789, 10.482, 5.806], [5.194, 10.15, 5.566], [2.883, 1.517, 9.966], [3.361, 10.408, 12.298], [5.534, 3.272, 6.472], [9.179, 9.791, 10.746], [0.074, 8.82, 5.77], [6.182, 8.06, 8.406], [6.534, 6.389, 6.379], [7.602, 4.289, 5.195], [2.514, 9.981, 5.864], [3.943, 3.288, 6.116], [4.782, 0.102, 10.072], [9.007, 8.393, 5.973], [7.033, 1.636, 14.589], [3.984, 0.674, 7.721], [2.973, 6.073, 6.285], [8.116, 2.613, 7.098], [3.692, 1.853, 5.362], [1.945, 5.229, 11.775], [1.611, 4.422, 9.39], [9.042, 3.619, 7.946], [3.614, 4.779, 5.462], [7.008, 1.477, 5.162], [4.415, 4.739, 10.762], [8.846, 6.849, 5.42], [1.196, 6.959, 9.973], [7.5, 7.803, 14.079], [8.65, 8.45, 7.571], [5.913, 5.393, 8.679], [4.339, 1.422, 9.141], [9.096, 3.179, 12.138], [8.7, 4.04, 10.853], [4.886, 3.614, 14.368], [5.697, 4.29, 9.897], [6.094, 9.42, 12.591], [7.071, 4.334, 10.782], [7.038, 2.917, 5.932], [7.853, 9.695, 9.775], [1.665, 5.462, 7.036], [6.491, 10.764, 15.266], [0.209, 6.594, 23.552], [1.271, 2.999, 19.578], [2.349, 4.824, 19.494], [7.849, 8.335, 21.543], [5.128, 1.34, 21.738], [1.047, 4.832, 17.902], [7.893, 3.083, 23.498], [1.207, 10.08, 19.713], [0.203, 3.094, 23.557], [5.119, 10.191, 18.391], [2.441, 8.343, 19.448], [0.003, 6.637, 17.908], [4.971, 6.456, 17.78], [0.202, 10.096, 23.558], [6.601, 4.834, 23.125], [7.658, 8.334, 19.406], [1.021, 1.102, 17.661], [6.45, 10.131, 19.872], [2.347, 10.458, 15.254], [6.453, 6.636, 19.227], [7.849, 4.832, 21.54], [7.893, 10.08, 23.504], [5.128, 4.839, 21.735], [1.351, 8.345, 23.129], [-0.122, 1.342, 21.741], [2.311, 1.286, 19.41], [2.599, 8.351, 21.542], [3.754, 6.593, 19.79], [0.118, 1.404, 13.555], [7.849, 1.331, 21.545], [5.128, 8.342, 21.737], [1.224, 6.656, 19.544], [4.966, 3.002, 18.232], [-0.124, 8.344, 21.742], [4.013, 3.09, 22.024], [6.599, 8.335, 23.128], [0.744, 3.012, 15.896], [1.159, 8.498, 17.778], [1.349, 1.344, 23.132], [7.898, 6.579, 23.498], [9.264, 3.089, 22.027], [8.931, 5.038, 17.655], [5.452, 3.088, 23.552], [2.644, 10.096, 23.503], [6.435, 3.176, 19.664], [3.768, 3.085, 19.884], [7.676, 4.888, 19.392], [10.242, 10.076, 18.214], [0.718, 1.038, 15.482], [3.771, 6.385, 15.917], [3.674, 4.757, 17.933], [7.601, 1.421, 19.462], [2.6, 4.842, 21.539], [2.65, 6.594, 23.493], [2.647, 3.097, 23.501], [9.266, 6.588, 22.026], [9.042, 8.239, 17.785], [4.302, 8.703, 14.837], [3.744, 10.042, 19.905], [9.262, 10.091, 22.03], [6.598, 1.334, 23.13], [6.453, 6.796, 16.293], [5.456, 6.588, 23.549], [4.016, 6.591, 22.021], [8.951, 3.206, 19.824], [-0.122, 4.839, 21.741], [8.959, 6.579, 19.855], [6.206, 1.367, 17.94], [1.354, 4.842, 23.127], [4.012, 10.092, 22.028], [5.451, 10.087, 23.556], [2.599, 1.348, 21.546], [3.851, 8.386, 17.822], [6.543, 8.944, 17.702], [9.0, 9.963, 19.862], [5.972, 4.802, 14.384], [2.216, 4.686, 16.06], [2.502, 8.248, 16.009], [7.816, 9.022, 15.97], [10.292, 3.028, 18.01], [5.324, 6.931, 14.476], [6.218, 4.593, 17.632], [6.758, 7.297, 11.5], [4.122, 3.275, 15.736], [9.478, 0.791, 11.214], [9.846, 10.162, 16.026], [8.967, 1.245, 18.038], [3.735, 1.286, 17.962], [5.604, 2.21, 13.84], [4.952, 8.327, 11.206], [4.335, 10.653, 14.256], [7.499, 4.856, 16.008]]}, "notes_on_the_results": {"known_limit": "Where our DFT code holds a lanthanide's 4f shell in the core, it uses pslibrary's PAW files with an added f projector. That projector was set by agreement with VASP, so a repeat in VASP isn't wholly independent. "}, "run_times": ["melt and quench of 2 cells with the learned potential PET-MAD, 64 runs (164 atoms): 2,358 to 5,002 s each on 4 vCPUs (AMD EPYC, Intel Xeon).", "r²SCAN relaxation in our DFT code, 128 runs (164 atoms): 153 to 1,364 s each on 16 vCPUs (AMD EPYC, Intel Xeon).", "HSE06 single point in our DFT code, 4 runs (164 atoms): 832 to 1,126 s each on 16 vCPUs (AMD EPYC, Intel Xeon)."]}